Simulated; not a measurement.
{"material": "amorphous W₅₂B₄₀Hf₈", "nominal_atomic_percent": {"B": 40.0, "Hf": 8.0, "W": 52.0}, "how_its_cells_were_made": "The learned potential PET-MAD-S 1.6 cooled 6 melts of about 100 atoms (starting temperature 4500 K) at 120 K/ps, with its pressure corrected to DFT's, to 45% of their starting temperature, and then to 300 K in a few ps. VASP, in r²SCAN at one k-point, without spin, then relaxed each glass's atoms and volume at 0 K. So fast a quench leaves more disorder than a real glass has, and the composition may really crystallise or unmix.", "cell": "Number 2 of 6. One cell's values scatter about the glass's.", "atoms_in_the_cell": {"B": 40, "Hf": 8, "W": 52}, "structure": {"method": "A learned potential's quench, relaxed in r²SCAN by VASP.", "cubic_cell_side_angstrom": 10.806, "positions_angstrom": {"B": [[4.23, 2.34, 0.16], [9.36, 10.16, 4.15], [7.73, 3.59, 0.25], [0.68, 2.46, 2.3], [6.67, 3.86, 7.67], [7.74, 10.19, 1.64], [0.3, 3.18, 10.21], [2.02, 10.49, 3.86], [5.56, 2.49, 7.68], [1.75, 1.85, 7.46], [6.3, 5.31, 8.57], [2.5, 5.3, 8.44], [3.86, 3.3, 4.8], [3.96, 2.49, 1.93], [9.28, 6.35, 1.29], [9.41, 0.43, 8.41], [5.15, 10.15, 0.54], [7.93, 9.54, 3.3], [4.94, 10.48, 4.95], [0.98, 8.52, 1.81], [4.59, 7.28, 6.27], [6.65, 4.07, 1.6], [1.75, 5.56, 6.92], [6.91, 3.04, 3.13], [7.15, 6.47, 4.2], [7.91, 6.07, 8.79], [2.25, 9.36, 0.96], [7.98, 3.02, 1.85], [9.85, 9.41, 8.67], [0.54, 4.83, 4.14], [3.76, 10.62, 3.7], [6.31, 0.89, 7.24], [0.0, 6.62, 0.27], [2.24, 7.03, 9.7], [2.19, 10.69, 10.54], [9.25, 1.02, 4.98], [9.8, 2.83, 9.11], [5.49, 7.47, 10.27], [7.33, 8.61, 6.46], [3.64, 6.12, 2.72]], "Hf": [[6.43, 1.43, 0.93], [2.57, 6.44, 4.9], [0.59, 0.1, 1.89], [5.47, 4.9, 3.7], [4.95, 0.63, 9.32], [8.68, 4.88, 3.43], [7.25, 2.67, 5.65], [4.49, 4.73, 6.94]], "W": [[0.37, 6.5, 8.55], [10.48, 5.76, 5.91], [8.99, 7.5, 7.46], [4.02, 1.45, 6.36], [0.72, 3.88, 8.15], [6.97, 5.81, 0.08], [5.76, 3.53, 9.74], [5.18, 9.63, 7.06], [7.54, 9.99, 8.36], [2.58, 10.47, 8.16], [4.23, 5.88, 9.7], [9.63, 2.3, 0.75], [1.21, 0.53, 5.74], [1.81, 3.49, 5.74], [9.0, 7.72, 10.08], [6.13, 7.49, 8.25], [3.74, 8.83, 10.09], [5.21, 1.62, 3.76], [8.2, 1.1, 3.03], [9.52, 10.09, 6.46], [0.76, 8.83, 10.19], [0.54, 8.95, 4.39], [3.61, 0.29, 1.5], [3.26, 2.92, 8.79], [0.82, 8.78, 7.11], [8.75, 7.91, 4.73], [5.77, 8.1, 4.69], [10.58, 2.72, 4.19], [2.5, 1.79, 3.62], [5.79, 9.88, 2.74], [0.25, 6.77, 3.05], [3.09, 9.34, 5.58], [0.59, 1.03, 9.36], [7.71, 2.0, 8.84], [7.15, 5.87, 6.3], [9.56, 8.84, 1.89], [2.34, 4.31, 2.85], [7.44, 7.45, 2.31], [2.3, 6.88, 1.07], [1.71, 4.86, 10.48], [6.79, 9.06, 10.8], [9.51, 4.88, 10.11], [3.02, 7.47, 7.71], [8.9, 4.34, 7.55], [4.99, 7.35, 1.53], [2.02, 2.38, 0.61], [4.32, 4.52, 1.05], [10.13, 1.98, 6.9], [0.04, 4.55, 1.66], [9.16, 10.59, 10.63], [7.14, 10.58, 5.27], [2.98, 8.58, 2.97]]}}, "density": {"method": "The volume that VASP's r²SCAN gave after the learned potential's quench.", "known_error": "Against 31 measured amorphous metals it was 3% high on average, and its root-mean-square error in a change was 9%.", "g_per_cm3": 15.0}, "resistivity": {"method": "Calculated by the Kubo–Greenwood formula, in r²SCAN without spin, by our plane-wave PAW DFT code, at 500 eV on a shifted 3×3×3 mesh. The formula's delta function is broadened to a half-width of 0.1 eV at 1/e of its height. The conductivity is averaged over the axes. The structure is VASP's relaxed one, with no thermal motion, so the temperature enters only by the Fermi function. Spin–orbit coupling, localisation beyond the cell, and a real sample's impurities, voids and surfaces are left out.", "known_error": "It narrowly missed our bar on 93 measured amorphous metals with under 40% of Mn, Fe and Co. It was about 10% low on average, and the root-mean-square error of the logarithm was 26% (32% among films), against 53% for one constant. By a split made afterwards, the 71 that are based on transition metals give 21% against 28%, with 83% of clearly different pairs in the right order, where our bar is 85%. All ten that measure over 300 µΩ cm came out at 0.4 to 0.7 of that. Only one of the 93 held nitrogen, and none was a boride or phosphide of an early transition metal.", "cautions": ["Some of these results are doubtful; see the notes after them."], "at_300_k_microohm_cm": 196.0, "at_other_broadenings_microohm_cm": {"0.05 eV": 225.0, "0.2 eV": 178.0, "0.4 eV": 169.0}, "notes_on_the_results": {"cautions": ["In this cell, the program found no broadening at which the conductivity is level at 300 K.", "Among the checked alloys that were calculated at 100 to 200 µΩ cm, one constant did as well as this method (22%), so a small difference from another such alloy may not be real."]}}, "density_of_states": {"method": "Our sums over the same levels, in r²SCAN without spin, by our plane-wave PAW DFT code, each broadened by exp(−x²/s²) with s = 0.15 eV, and counting both spins.", "known_error": "It wasn't checked against measurements. A measured Sommerfeld coefficient is larger than the bare one, by the electrons' coupling to vibrations and spins.", "at_the_fermi_level_per_ev_and_atom": 0.39}, "run_times": ["r²SCAN ground state and Kubo–Greenwood sums in our DFT code (100 atoms): 179 s on 16 vCPUs (AMD EPYC)."]}